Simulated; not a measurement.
{"formula": "TbScGe", "space_group": "I4/mmm", "property": "phonon-limited electrical resistivity", "method": {"name": "An attempt at harmonic phonons and their coupling to each spin's electrons by linear response in PBEsol, without spin–orbit coupling, and then at the Boltzmann equation with the spins held as they came out, whose result our own script scales to the converged plasma energies", "program": "our DFT code"}, "notes": ["Magnons and disorder of the spins are left out. They add to the resistivity and mix the two spins' currents, the more so the nearer the ordering temperature is, which isn't calculated here. The 4f electrons of Tb are held in the core, so their moments neither scatter the carriers here nor count in telling which spin is the majority.", "These numbers are for spins that are held in order, which can itself make directions differ. If the real crystal orders only below 300 K, or not at all, then at 300 K its current isn't polarised, and any disordered moments may scatter more than the phonons do.", "It's in PBEsol since we don't run r²SCAN's linear response on magnets.", "The remaining notes are on the crystal's structure and ground state.", "Tb is calculated as trivalent, with its 4f electrons held in the core, so their moment and levels are left out. Its PAW file is pslibrary's, regenerated with an added f projector that was set by agreement with VASP.", "r²SCAN can give a metal moments that are too large, or that the real one lacks, and can choose the wrong order."], "caution": "Some of these results are doubtful; see the notes after them.", "structure": {"cell": {"a": 4.238, "c": 15.565}, "sites": [["Tb", "4e", 0, 0, 0.1776], ["Sc", "4c", 0, 0.5, 0], ["Ge", "4e", 0, 0, 0.373]], "relaxed_in": "r²SCAN", "starting_structure": "a calculated one from the Materials Project"}, "values": {"resistivity_300K_microohm_cm": null}, "measured": ["The measured Curie temperature is 250 K, by magnetisation and specific heat, on a polycrystal (Tencé et al., Journal of Alloys and Compounds, 2013). The calculation holds the 4f electrons of Tb in the core, and so leaves out their moments."], "ground_state": {"method": "r²SCAN", "program": "our DFT code", "energy_above_hull_meV_per_atom": 0, "magnetic_order_without_4f_moments": "ferromagnetic"}, "notes_on_the_results": {"notes": ["No value is given. PBEsol loses or turns 55% of its moments, so the response would be of another state than the ground state's. Either state may be the real one.", "Its moments change by 100% with the smearing and k-points of the linear response, so they are too fragile for it. The run's numbers follow all the same. They may be far off.", "Our DFT code relaxed the crystal again in PBEsol, starting from the ground state's magnetic order, where its volume is 3.3% smaller. The moments within its atoms' spheres are 58% below the ground state's, and its net moment is 0.43 μB per formula unit, against the ground state's 0.90. Linear response gave its harmonic phonons and their coupling to each spin's electrons, on a mesh that stands for a supercell 12 Å wide.", "With the spins held as they came out, the Boltzmann equation gives a perfect crystal 118 μΩ cm from phonons at 300 K, as the inverse of its mean conductivity. It is 115 in the plane of a and b, and 124 along c. The mean free path, weighted by the current, is 1.33 nm. That is so short that a real crystal's resistivity would begin to saturate.", "Carriers, in PBEsol: those of each spin have a plasma energy of 1.93 eV and 0.87 states per eV per atom, with λ = 0.73 and λ_tr = 0.78. λ_tr counts each collision by how much it turns the current.", "The two spins conduct alike along every direction, so the current isn't polarised.", "By Drude's formula, the resistivity is scaled from the plasma energies on the Fermi surface's mesh to the converged ones. On half as many points along each axis of that mesh, it differs by up to 2%. For any spin that carries much of the current, the full mesh's density of states is within 3% of the converged one. The phonons' own mesh wasn't refined. The phonons were calculated directly at none of the wavevectors that would double the primitive cell, so an instability there could be missed."], "on_the_method": {"known_error": "It leaves out magnons and disorder of the spins, and in our tests it gave 0.24 to 0.79 times the measured resistivities of seven magnets that are ordered at 300 K, and Fe's current a polarisation of 21%, against 77% measured in a film (arXiv:2412.20531), but no crystal in those tests has 4f moments. Those runs had passed the checks that this one failed."}}, "run_times": {"this_property": ["Our DFT code, PBEsol single point, 2 runs (6 atoms, spin-polarised): 6 s (64 k-points) and 31 s (800 k-points) on 4 vCPUs (AMD EPYC).", "Our DFT code, PBEsol relaxation (6 atoms, 400 k-points, spin-polarised, 5 steps): 79 s on 4 vCPUs (AMD EPYC).", "Our DFT code, PBEsol DFPT electron–phonon coupling with its ground state and Boltzmann resistivity (6 atoms, 243 k-points, 9-point q-mesh, 9,000-point fine k- and q-mesh, spin-polarised): 14 min on 60 vCPUs (Intel Xeon).", "Together these used 14 vCPU-hours."]}}